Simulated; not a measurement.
{"material": "amorphous Al₁O₁.₂₉N₀.₁₄ on monolayer MoTe₂", "family": "amorphous insulators on monolayer channels", "design": {"channel": "MoTe2", "host": "Al", "guest": null, "share": 0.5, "nitrogen": 0.1}, "what": "one periodic stack of amorphous Al₁O₁.₂₉N₀.₁₄ and monolayer MoTe₂, with two interfaces", "formula": "Al71Mo12H8N11O94Te24", "method": "A stack is periodic, with one perfect trigonal prismatic sheet of 12 formula units between the two faces of a film of the insulator. The film was melted and quenched alone by the learned potential PET-MAD, with every mass set to 25 u, and four hydrogens on each face, which extra anions balance (two H₂O in an oxide). Restraints kept it within 21 Å, the anions apart, and each hydrogen on an anion near its face. That potential, with D3's dispersion, laid the sheet on the film and set the stack's height. Then r²SCAN+rVV10 relaxed its atoms for up to about eight steps at Γ, and r²SCAN at one other k-point lined up the sheet and the film's middle by the potentials at their atoms. The insulator's edges are medians over 6 cells of the glass alone, which PET-MAD quenched and r²SCAN relaxed. They are from PBE0 with 1/ε∞ of exact exchange, in one snapshot of PET-MAD's zero-point and 300 K vibrations. The sheet is cut from the 2H crystal, as r²SCAN+rVV10 relaxes that. Its edges are the free sheet's in HSE06, each moved as spin–orbit coupling moves r²SCAN's. The code is our DFT code, but for the crystal, the spin–orbit shifts and the glass's ε∞, which are VASP's.", "check_against_measurements": {"summary": "This method failed its check, against 20 barriers for holes by photoemission on MoS₂ and WS₂ of one or more layers. A change of insulator was 1.31 eV off (root mean square), where 0.5 was allowed and predicting no change gives 1.28. The values were 1.0 eV off, and the worst, one each of TiO₂ and ZnO, 2.5 eV. Three changes of channel on silica were 0.95 eV off, against 0.57. Six conduction edges by internal photoemission were from 0.4 eV too low to 1.4 eV too high. These figures are from before hydrogen was tethered to the anions in the melt. The channel's gap, which the barrier for electrons subtracts, is unchecked, as are the density, the permittivity and the bonds.", "properties": {}}, "caveats": ["The barriers rest on the dipoles of the film's faces, which the potential and the assumed amount of hydrogen set, and the standard errors leave that out. The potential feels no long-range field, and nothing keeps a film unpolarised. So a stack's barriers are for the film's middle, between faces whose own can differ by 2 eV. An insulator that is grown on a sheet may meet it quite differently, and its screening of the sheet's gap isn't included.", "A stack has a gap if r²SCAN gives it over 0.3 eV at its one k-point. The others are averaged in, and the mean is unsound if they are the majority.", "By our own rule, a cell is partly crystallised if its cations' strongest Bragg peak is over half a perfect crystal's. Glassy ones have 0.15 to 0.4 of it, and some lie between.", "The hybrid's gaps of these glasses can miss those of real films by about 2 eV either way. Silica's is 9.9 eV against a measured 8.9 (Afanas'ev and Stesmans, 2000).", "The quick quench leaves defects in some films, such as molecules of water, or silicon with under four anions."], "this_stack": {"electron_barrier_ev": 1.714, "hole_barrier_ev": 3.392, "r2scan_gap_at_one_k_point_ev": 1.528}, "mean_of_all_stacks": {"electron_barrier_ev": 1.384, "hole_barrier_ev": 3.723, "percent_with_a_gap": 100.0}, "partly_crystallised": false, "strongest_bragg_peak_of_the_cations": 0.2, "closest_pair_across_without_hydrogen": {"atoms": "Te–O", "angstrom": 3.18}, "hydrogens_on_no_anion": 0, "quench_ps": 14.1, "structure_from_learned_potential": {"lattice_angstrom": [[12.271, 0.0, 0.0], [-6.135, 10.627, 0.0], [0.0, 0.0, 26.986]], "sites_fractional": [["Mo", 0.1847, 0.6806, 0.0612], ["Te", 0.8501, 0.3468, 0.9953], ["Te", 0.8507, 0.3485, 0.1287], ["Mo", 0.3503, 0.0148, 0.0627], ["Te", 0.017, 0.68, 0.9948], ["Te", 0.0186, 0.6826, 0.1264], ["Mo", 0.1829, 0.1807, 0.0638], ["Te", 0.8484, 0.8462, 0.9955], ["Te", 0.8517, 0.8476, 0.1278], ["Mo", 0.3501, 0.5154, 0.0646], ["Te", 0.0188, 0.1817, 0.9956], ["Te", 0.0154, 0.1809, 0.1291], ["Mo", 0.5171, 0.8479, 0.0627], ["Te", 0.1852, 0.5129, 0.9958], ["Te", 0.1812, 0.5147, 0.1294], ["Mo", 0.5194, 0.3481, 0.065], ["Te", 0.1853, 0.0166, 0.9959], ["Te", 0.1819, 0.0125, 0.1293], ["Mo", 0.6831, 0.6796, 0.0629], ["Te", 0.3539, 0.3503, 0.0], ["Te", 0.3495, 0.3463, 0.1312], ["Mo", 0.851, 0.0151, 0.0619], ["Te", 0.5155, 0.6795, 0.997], ["Te", 0.5185, 0.6826, 0.13], ["Mo", 0.6837, 0.1814, 0.0627], ["Te", 0.3517, 0.8489, 0.9955], ["Te", 0.3491, 0.8467, 0.1287], ["Mo", 0.8501, 0.5139, 0.0618], ["Te", 0.5172, 0.1826, 0.9968], ["Te", 0.5171, 0.179, 0.13], ["Mo", 0.0178, 0.8487, 0.0609], ["Te", 0.6818, 0.5123, 0.9964], ["Te", 0.6872, 0.5159, 0.1301], ["Mo", 0.0172, 0.3477, 0.0622], ["Te", 0.6831, 0.0145, 0.9959], ["Te", 0.6846, 0.0147, 0.1287], ["O", 0.2659, 0.846, 0.5915], ["Al", 0.781, 0.9369, 0.7154], ["Al", 0.2377, 0.2854, 0.2677], ["Al", 0.6013, 0.9461, 0.5519], ["O", 0.4429, 0.7563, 0.4709], ["Al", 0.2244, 0.1636, 0.7022], ["O", 0.1522, 0.6883, 0.6919], ["Al", 0.9241, 0.586, 0.4713], ["O", 0.752, 0.9582, 0.5477], ["O", 0.356, 0.9905, 0.3463], ["Al", 0.4163, 0.0817, 0.7157], ["N", 0.1144, 0.7083, 0.3318], ["Al", 0.0107, 0.7181, 0.2877], ["Al", 0.0848, 0.2426, 0.634], ["Al", 0.7864, 0.3417, 0.6982], ["O", 0.1945, 0.8423, 0.827], ["Al", 0.761, 0.4777, 0.6349], ["Al", 0.6472, 0.5111, 0.8026], ["Al", 0.1806, 0.3176, 0.8523], ["O", 0.5787, 0.134, 0.3745], ["Al", 0.2012, 0.4116, 0.6999], ["Al", 0.5803, 0.2344, 0.8141], ["Al", 0.1331, 0.9172, 0.7772], ["Al", 0.6264, 0.4, 0.5233], ["O", 0.8383, 0.8255, 0.7142], ["Al", 0.8466, 0.9348, 0.4226], ["Al", 0.2542, 0.6568, 0.7399], ["O", 0.1837, 0.2556, 0.5775], ["Al", 0.0618, 0.962, 0.6203], ["O", 0.7431, 0.6678, 0.7986], ["O", 0.0408, 0.291, 0.696], ["O", 0.5141, 0.4402, 0.7626], ["O", 0.4771, 0.3598, 0.5005], ["O", 0.1488, 0.0052, 0.5614], ["O", 0.2961, 0.9845, 0.7581], ["O", 0.3723, 0.2845, 0.2829], ["Al", 0.9626, 0.3584, 0.4336], ["Al", 0.137, 0.0711, 0.383], ["Al", 0.1289, 0.489, 0.5147], ["O", 0.8555, 0.6354, 0.6579], ["O", 0.373, 0.1885, 0.6878], ["Al", 0.5591, 0.9095, 0.4496], ["O", 0.4456, 0.4785, 0.5712], ["Al", 0.8699, 0.9108, 0.5326], ["N", 0.5259, 0.0439, 0.8135], ["O", 0.9054, 0.0716, 0.7467], ["O", 0.084, 0.858, 0.6547], ["Al", 0.4254, 0.9865, 0.6105], ["O", 0.0612, 0.065, 0.3269], ["Al", 0.5172, 0.5608, 0.4062], ["O", 0.9627, 0.5308, 0.8366], ["Al", 0.7163, 0.2012, 0.4904], ["Al", 0.1924, 0.8769, 0.3417], ["N", 0.0096, 0.7443, 0.7595], ["Al", 0.8789, 0.7756, 0.7718], ["O", 0.1032, 0.1069, 0.6529], ["O", 0.6811, 0.6009, 0.3972], ["O", 0.4571, 0.881, 0.3991], ["Al", 0.0527, 0.1943, 0.4594], ["Al", 0.9093, 0.0451, 0.3118], ["O", 0.9778, 0.2244, 0.4065], ["Al", 0.2509, 0.9452, 0.5485], ["O", 0.449, 0.4854, 0.3448], ["O", 0.6973, 0.9238, 0.4224], ["O", 0.066, 0.187, 0.8239], ["O", 0.3748, 0.8084, 0.7591], ["O", 0.9529, 0.6324, 0.2347], ["O", 0.9821, 0.9124, 0.8069], ["O", 0.8253, 0.2267, 0.5372], ["O", 0.1646, 0.6201, 0.7943], ["O", 0.937, 0.2036, 0.6085], ["Al", 0.98, 0.6433, 0.7051], ["O", 0.5243, 0.2196, 0.7516], ["Al", 0.0205, 0.0629, 0.7857], ["Al", 0.0765, 0.0106, 0.2667], ["Al", 0.684, 0.2977, 0.3828], ["Al", 0.2836, 0.4213, 0.5796], ["N", 0.8959, 0.9295, 0.2614], ["O", 0.2208, 0.6903, 0.4212], ["O", 0.1407, 0.151, 0.2346], ["O", 0.7639, 0.5342, 0.491], ["O", 0.6624, 0.4655, 0.5851], ["O", 0.2596, 0.3125, 0.7224], ["O", 0.8159, 0.9038, 0.3539], ["O", 0.2088, 0.2051, 0.478], ["Al", 0.9328, 0.2341, 0.7464], ["Al", 0.4246, 0.1368, 0.3863], ["O", 0.5144, 0.7003, 0.3885], ["O", 0.3092, 0.4638, 0.2559], ["O", 0.6411, 0.727, 0.3055], ["Al", 0.8469, 0.3947, 0.7954], ["O", 0.7848, 0.2824, 0.4339], ["O", 0.345, 0.969, 0.6653], ["Al", 0.7291, 0.6494, 0.4615], ["O", 0.8346, 0.3803, 0.6317], ["O", 0.222, 0.666, 0.521], ["O", 0.5966, 0.9316, 0.3204], ["N", 0.5872, 0.0299, 0.4948], ["O", 0.3284, 0.3927, 0.8206], ["O", 0.2973, 0.9197, 0.4906], ["O", 0.2704, 0.2706, 0.8942], ["Al", 0.5557, 0.5103, 0.6157], ["O", 0.4933, 0.438, 0.6691], ["Al", 0.069, 0.685, 0.8101], ["N", 0.3015, 0.1921, 0.3842], ["Al", 0.4713, 0.0929, 0.5019], ["O", 0.2882, 0.6018, 0.3535], ["O", 0.5619, 0.4904, 0.8631], ["N", 0.7784, 0.2252, 0.7401], ["O", 0.6668, 0.3763, 0.683], ["O", 0.011, 0.0456, 0.4231], ["O", 0.4202, 0.1481, 0.4521], ["Al", 0.3742, 0.6808, 0.5274], ["Al", 0.1439, 0.1376, 0.5353], ["Al", 0.5017, 0.8715, 0.7162], ["N", 0.3012, 0.5409, 0.7376], ["O", 0.2107, 0.4116, 0.6359], ["Al", 0.0257, 0.2955, 0.3472], ["O", 0.9044, 0.8701, 0.595], ["Al", 0.0799, 0.4793, 0.8291], ["Al", 0.2061, 0.8258, 0.6537], ["N", 0.2962, 0.5086, 0.5224], ["Al", 0.9131, 0.3335, 0.5897], ["O", 0.9134, 0.184, 0.3086], ["Al", 0.8036, 0.7708, 0.649], ["O", 0.7054, 0.4087, 0.799], ["O", 0.5402, 0.3093, 0.3735], ["O", 0.6476, 0.6763, 0.6231], ["Al", 0.8053, 0.7951, 0.3031], ["O", 0.7412, 0.2559, 0.8395], ["O", 0.9953, 0.497, 0.4702], ["O", 0.5092, 0.7791, 0.5665], ["Al", 0.6427, 0.0785, 0.7593], ["O", 0.3887, 0.4299, 0.4363], ["Al", 0.516, 0.3396, 0.71], ["O", 0.0344, 0.4365, 0.3732], ["O", 0.4733, 0.2424, 0.8536], ["Al", 0.6328, 0.838, 0.3568], ["O", 0.5771, 0.6138, 0.4771], ["O", 0.1395, 0.0583, 0.7495], ["Al", 0.5045, 0.9832, 0.3486], ["O", 0.5299, 0.0278, 0.7118], ["O", 0.4689, 0.7686, 0.6689], ["N", 0.9791, 0.0817, 0.5181], ["Al", 0.8768, 0.1197, 0.5531], ["Al", 0.3766, 0.7127, 0.4063], ["Al", 0.2065, 0.7586, 0.4768], ["O", 0.0608, 0.3389, 0.4809], ["O", 0.8637, 0.6959, 0.3169], ["Al", 0.5817, 0.7819, 0.6281], ["Al", 0.4339, 0.4844, 0.5018], ["O", 0.4043, 0.0755, 0.5621], ["Al", 0.3718, 0.4469, 0.7589], ["Al", 0.4176, 0.3233, 0.343], ["Al", 0.8018, 0.5832, 0.3669], ["O", 0.9006, 0.4843, 0.7281], ["O", 0.1775, 0.3382, 0.3225], ["O", 0.0536, 0.7464, 0.4856], ["O", 0.7901, 0.4411, 0.3587], ["O", 0.0481, 0.4553, 0.5699], ["Al", 0.4152, 0.3405, 0.8565], ["O", 0.6209, 0.2569, 0.5135], ["Al", 0.1411, 0.6011, 0.3663], ["O", 0.9793, 0.3554, 0.7909], ["O", 0.147, 0.4301, 0.8722], ["O", 0.1157, 0.9138, 0.3937], ["O", 0.9101, 0.6602, 0.4158], ["N", 0.8565, 0.8215, 0.4696], ["Al", 0.3627, 0.2681, 0.4493], ["Al", 0.0014, 0.8174, 0.4397], ["O", 0.5716, 0.0055, 0.6039], ["Al", 0.3144, 0.4913, 0.3234], ["Al", 0.355, 0.9158, 0.799], ["O", 0.6528, 0.9343, 0.7467], ["O", 0.7342, 0.8933, 0.6532], ["O", 0.1119, 0.8932, 0.2853], ["H", 0.5831, 0.6382, 0.3122], ["H", 0.8593, 0.9281, 0.2274], ["H", 0.3827, 0.5032, 0.235], ["H", 0.9856, 0.5792, 0.225], ["H", 0.2389, 0.1915, 0.9111], ["H", 0.7544, 0.2775, 0.8742], ["H", 0.5613, 0.5668, 0.8706], ["H", 0.56, 0.0315, 0.8462]]}, "structure_after_r2scan": {"lattice_angstrom": [[12.271, 0.0, 0.0], [-6.135, 10.627, 0.0], [0.0, 0.0, 26.986]], "sites_fractional": [["Mo", 0.2452, 0.7395, 0.0575], ["Te", 0.9118, 0.4074, 0.9921], ["Te", 0.9129, 0.4084, 0.1242], ["Mo", 0.4135, 0.0768, 0.0583], ["Te", 0.0788, 0.7405, 0.9908], ["Te", 0.0815, 0.7422, 0.1241], ["Mo", 0.2431, 0.2389, 0.0592], ["Te", 0.9115, 0.9073, 0.9925], ["Te", 0.9129, 0.9072, 0.1238], ["Mo", 0.4122, 0.5778, 0.0592], ["Te", 0.0779, 0.2408, 0.9921], ["Te", 0.0785, 0.2428, 0.1256], ["Mo", 0.5818, 0.9081, 0.0584], ["Te", 0.2467, 0.5744, 0.9906], ["Te", 0.2446, 0.5754, 0.1254], ["Mo", 0.5828, 0.4079, 0.0595], ["Te", 0.2459, 0.0743, 0.9922], ["Te", 0.246, 0.0737, 0.1255], ["Mo", 0.7432, 0.7377, 0.0586], ["Te", 0.4147, 0.4097, 0.9948], ["Te", 0.4123, 0.4081, 0.125], ["Mo", 0.9117, 0.0763, 0.0588], ["Te", 0.5787, 0.7403, 0.9917], ["Te", 0.5798, 0.7418, 0.1258], ["Mo", 0.7438, 0.2388, 0.0588], ["Te", 0.4141, 0.9087, 0.992], ["Te", 0.4125, 0.9076, 0.124], ["Mo", 0.9121, 0.5764, 0.0582], ["Te", 0.5803, 0.2422, 0.9915], ["Te", 0.5791, 0.24, 0.1261], ["Mo", 0.0811, 0.9076, 0.058], ["Te", 0.7451, 0.5734, 0.9913], ["Te", 0.7469, 0.5748, 0.1262], ["Mo", 0.0813, 0.4091, 0.058], ["Te", 0.7462, 0.0749, 0.9915], ["Te", 0.7455, 0.0741, 0.126], ["O", 0.254, 0.8346, 0.5924], ["Al", 0.7702, 0.9266, 0.7169], ["Al", 0.2218, 0.271, 0.2677], ["Al", 0.5891, 0.9349, 0.5527], ["O", 0.4292, 0.7437, 0.4712], ["Al", 0.2133, 0.1524, 0.7034], ["O", 0.1402, 0.6763, 0.6931], ["Al", 0.9113, 0.5738, 0.4718], ["O", 0.7397, 0.9463, 0.5486], ["O", 0.343, 0.9775, 0.3465], ["Al", 0.4045, 0.0698, 0.7172], ["N", 0.1011, 0.6946, 0.3306], ["Al", 0.9979, 0.7059, 0.2863], ["Al", 0.0739, 0.2319, 0.6353], ["Al", 0.7752, 0.3296, 0.6996], ["O", 0.1821, 0.8304, 0.8286], ["Al", 0.749, 0.4655, 0.6362], ["Al", 0.6362, 0.4999, 0.8037], ["Al", 0.1715, 0.3077, 0.8549], ["O", 0.5662, 0.1211, 0.3755], ["Al", 0.1905, 0.4004, 0.7014], ["Al", 0.5678, 0.2231, 0.8156], ["Al", 0.1219, 0.906, 0.7788], ["Al", 0.6138, 0.3876, 0.5243], ["O", 0.8274, 0.815, 0.7155], ["Al", 0.8335, 0.923, 0.4234], ["Al", 0.2426, 0.6451, 0.7415], ["O", 0.1707, 0.2449, 0.5779], ["Al", 0.0497, 0.9509, 0.6213], ["O", 0.7326, 0.6567, 0.7998], ["O", 0.0298, 0.2797, 0.6973], ["O", 0.5033, 0.4295, 0.7634], ["O", 0.4647, 0.3474, 0.5012], ["O", 0.1358, 0.9933, 0.562], ["O", 0.2851, 0.9734, 0.7599], ["O", 0.3562, 0.2702, 0.2835], ["Al", 0.9499, 0.3462, 0.4344], ["Al", 0.1243, 0.0583, 0.3833], ["Al", 0.1171, 0.4771, 0.5152], ["O", 0.8432, 0.6231, 0.6595], ["O", 0.3615, 0.1764, 0.6887], ["Al", 0.5458, 0.8968, 0.45], ["O", 0.4344, 0.4674, 0.572], ["Al", 0.8574, 0.8983, 0.5331], ["N", 0.514, 0.0332, 0.8154], ["O", 0.8945, 0.0608, 0.7487], ["O", 0.073, 0.8472, 0.6551], ["Al", 0.413, 0.9758, 0.6115], ["O", 0.0478, 0.0523, 0.3273], ["Al", 0.5042, 0.5481, 0.4063], ["O", 0.9509, 0.5197, 0.8383], ["Al", 0.7037, 0.1888, 0.4916], ["Al", 0.1788, 0.8628, 0.3415], ["N", 0.9985, 0.7331, 0.7607], ["Al", 0.8683, 0.7649, 0.7731], ["O", 0.0923, 0.0962, 0.6537], ["O", 0.6679, 0.5875, 0.3975], ["O", 0.4442, 0.8682, 0.3993], ["Al", 0.0399, 0.1817, 0.4602], ["Al", 0.8954, 0.0315, 0.3126], ["O", 0.9619, 0.2101, 0.4075], ["Al", 0.238, 0.933, 0.5495], ["O", 0.4349, 0.4725, 0.345], ["O", 0.6841, 0.9112, 0.4228], ["O", 0.0589, 0.1759, 0.8261], ["O", 0.3629, 0.797, 0.7605], ["O", 0.9361, 0.6283, 0.232], ["O", 0.9713, 0.9014, 0.8085], ["O", 0.8137, 0.2147, 0.538], ["O", 0.1524, 0.6084, 0.7956], ["O", 0.9259, 0.1918, 0.6095], ["Al", 0.9678, 0.6306, 0.7067], ["O", 0.5123, 0.2078, 0.7529], ["Al", 0.0105, 0.0522, 0.7874], ["Al", 0.0622, 0.9975, 0.2669], ["Al", 0.6708, 0.2848, 0.3838], ["Al", 0.272, 0.4106, 0.5806], ["N", 0.8811, 0.9161, 0.262], ["O", 0.2077, 0.6783, 0.4214], ["O", 0.1251, 0.1369, 0.2346], ["O", 0.7514, 0.522, 0.492], ["O", 0.6506, 0.4535, 0.586], ["O", 0.2489, 0.3012, 0.7241], ["O", 0.803, 0.889, 0.3547], ["O", 0.1964, 0.1928, 0.4784], ["Al", 0.9215, 0.2232, 0.7478], ["Al", 0.4115, 0.1241, 0.3865], ["O", 0.5015, 0.6878, 0.3889], ["O", 0.2923, 0.4486, 0.2561], ["O", 0.628, 0.7144, 0.306], ["Al", 0.8358, 0.3844, 0.7973], ["O", 0.7717, 0.2698, 0.4349], ["O", 0.3331, 0.9568, 0.6667], ["Al", 0.7167, 0.6371, 0.4618], ["O", 0.8238, 0.3693, 0.6328], ["O", 0.2093, 0.6537, 0.5213], ["O", 0.5831, 0.9186, 0.3206], ["N", 0.5741, 0.0176, 0.4954], ["O", 0.3185, 0.3831, 0.8225], ["O", 0.2851, 0.9074, 0.4916], ["O", 0.2642, 0.2669, 0.8977], ["Al", 0.544, 0.4987, 0.6167], ["O", 0.4823, 0.4253, 0.6697], ["Al", 0.0569, 0.6734, 0.8118], ["N", 0.2889, 0.1793, 0.3847], ["Al", 0.4581, 0.0803, 0.5026], ["O", 0.2752, 0.5891, 0.3538], ["O", 0.554, 0.4814, 0.8643], ["N", 0.7671, 0.2124, 0.7409], ["O", 0.655, 0.3632, 0.6839], ["O", 0.9982, 0.0326, 0.4234], ["O", 0.4087, 0.1362, 0.4525], ["Al", 0.3617, 0.6685, 0.5281], ["Al", 0.1324, 0.1265, 0.536], ["Al", 0.49, 0.8596, 0.7176], ["N", 0.2907, 0.5299, 0.7389], ["O", 0.2007, 0.4003, 0.6374], ["Al", 0.0113, 0.2816, 0.3481], ["O", 0.8922, 0.8585, 0.5957], ["Al", 0.0682, 0.4677, 0.8308], ["Al", 0.194, 0.8139, 0.6549], ["N", 0.2842, 0.4961, 0.5228], ["Al", 0.9016, 0.3215, 0.5909], ["O", 0.8989, 0.1701, 0.3096], ["Al", 0.7914, 0.7598, 0.6506], ["O", 0.694, 0.3972, 0.7997], ["O", 0.5271, 0.2964, 0.3732], ["O", 0.6359, 0.6647, 0.624], ["Al", 0.7917, 0.7808, 0.3033], ["O", 0.7294, 0.2452, 0.8405], ["O", 0.9826, 0.4849, 0.4707], ["O", 0.4967, 0.7676, 0.5675], ["Al", 0.6311, 0.0669, 0.761], ["O", 0.3765, 0.4174, 0.4366], ["Al", 0.5047, 0.3275, 0.7113], ["O", 0.022, 0.4235, 0.3742], ["O", 0.462, 0.2337, 0.8547], ["Al", 0.6192, 0.8247, 0.357], ["O", 0.5646, 0.6011, 0.4771], ["O", 0.1278, 0.0462, 0.7503], ["Al", 0.4918, 0.9711, 0.3489], ["O", 0.5176, 0.0155, 0.7137], ["O", 0.4576, 0.758, 0.6698], ["N", 0.9668, 0.0697, 0.5185], ["Al", 0.8649, 0.1077, 0.5542], ["Al", 0.3634, 0.7, 0.4066], ["Al", 0.1939, 0.7465, 0.4772], ["O", 0.0504, 0.3281, 0.4808], ["O", 0.8502, 0.6814, 0.3169], ["Al", 0.5703, 0.7703, 0.6292], ["Al", 0.4218, 0.4721, 0.5024], ["O", 0.391, 0.0637, 0.5628], ["Al", 0.3603, 0.4357, 0.7608], ["Al", 0.4035, 0.3099, 0.3432], ["Al", 0.7893, 0.5703, 0.367], ["O", 0.8891, 0.472, 0.7297], ["O", 0.163, 0.3244, 0.3233], ["O", 0.0406, 0.7341, 0.4859], ["O", 0.7775, 0.4279, 0.3598], ["O", 0.0362, 0.4425, 0.5704], ["Al", 0.4061, 0.3337, 0.8594], ["O", 0.6086, 0.2447, 0.5145], ["Al", 0.1278, 0.5886, 0.3662], ["O", 0.9673, 0.3436, 0.7927], ["O", 0.1362, 0.4199, 0.874], ["O", 0.1027, 0.9002, 0.394], ["O", 0.8953, 0.6483, 0.4167], ["N", 0.8437, 0.8098, 0.4703], ["Al", 0.3502, 0.2553, 0.4498], ["Al", 0.9885, 0.8058, 0.4404], ["O", 0.5594, 0.9959, 0.6042], ["Al", 0.2999, 0.4774, 0.3235], ["Al", 0.343, 0.904, 0.8009], ["O", 0.6412, 0.9222, 0.7482], ["O", 0.7225, 0.8816, 0.6547], ["O", 0.0993, 0.8814, 0.2855], ["H", 0.5683, 0.6254, 0.3109], ["H", 0.8472, 0.916, 0.2277], ["H", 0.3619, 0.4889, 0.2333], ["H", 0.9779, 0.5948, 0.2126], ["H", 0.2351, 0.1874, 0.9144], ["H", 0.7447, 0.2563, 0.8756], ["H", 0.5603, 0.5597, 0.8742], ["H", 0.5486, 0.0213, 0.848]]}, "definitions": "The barrier for holes is the channel's valence edge less the insulator's, and that for electrons is the insulator's conduction edge less the channel's. By our own rule, the glass's valence edge passes over one filled level for every 20 anions, which in oxides usually puts it 0.2 to 0.7 eV under the highest, and with nitrogen can put it further. Its conduction edge passes over up to as many empty levels that are spread over fewer than ten atoms.", "run_times": ["r²SCAN and HSE06 on the channel in our DFT code, 2 runs (3 to 12 atoms): 17 to 235 s each on 16 vCPUs (AMD EPYC, Intel Xeon).", "melt, quench and vibrations of the glass with PET-MAD, 6 runs (124 atoms): 1,336 to 3,092 s each on 4 vCPUs (AMD EPYC, Intel Xeon).", "r²SCAN relaxation of the glass in our DFT code, 6 runs (124 atoms): 96 to 401 s each on 16 vCPUs (AMD EPYC, Intel Xeon).", "levels of the glass in our DFT code, once with HSE06 and twice with dielectric-dependent PBE0, 6 runs (124 atoms): 102 to 258 s each on 16 vCPUs (AMD EPYC, Intel Xeon).", "melt and quench of the film with PET-MAD, 16 runs (184 atoms): 1,417 to 3,741 s each on 4 vCPUs (AMD EPYC, Intel Xeon).", "relaxation of the sheet on the film with PET-MAD and D3, 16 runs (220 atoms): 373 to 1,086 s each on 4 vCPUs (AMD EPYC, Intel Xeon).", "r²SCAN+rVV10 relaxation of the stack in our DFT code, 16 runs (220 atoms): 95 to 338 s each on 16 vCPUs (AMD EPYC, Intel Xeon)."]}